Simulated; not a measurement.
{"formula": "ErCrO4(OH)", "space_group": "P2_1/c", "property": "relaxed structure and formation energy", "method": {"name": "r²SCAN", "program": "our DFT code", "known_error": "On compounds of trivalent lanthanides with 4f in the core in our tests, it missed measured volumes by 1.5% and five formation enthalpies by 0.1 eV per atom on average. Its competing phases and elements may have used any of our builds. Put on one zero, their energies agreed within 0.13 meV per atom in nine of ten, but about one magnetic run in fifty ended in another state."}, "notes": ["The hull is built from a list of measured and predicted phases of these elements, in the same method. Most of those were relaxed by a learned potential and then loosely by DFT, which in a few left the potential's cell as it was.", "A label such as Er1 counts that element's sites, in the structure's order.", "Our list of phases has no other structure of this formula, so none was compared.", "Er is calculated as trivalent, with its 4f electrons held in the core, so their moment and levels are left out. Its PAW file is pslibrary's, regenerated with an added f projector that was set by agreement with VASP.", "Holding 4f in the core leaves false steps in formation energy from one lanthanide to the next. In our tests against measurement, and relative to La₂O₃, the sesquioxides in plain r²SCAN are bound too weakly by 0.4 eV for each Pr, 0.25 for Nd and 0.1 for Sm, and too strongly by up to 0.1 for Tb to Er and 0.2 for Tm. Gd's and Lu's, with 4f in the valence, are 0.15 and 0.2 too weak on that scale. The steps are smaller in alloys. The energy above the hull mostly cancels these steps. A frozen 4f shell overstates the lanthanides' contraction. In our r²SCAN tests against measured cells, insulators' volumes were typically 2% too large with Pr or Nd and 1 to 2% too small with Dy to Tm, against 0.5% too large with Y, La or Lu.", "The gap in r²SCAN is usually too narrow, but the 4f levels that are left out, above all Pr's and Tb's, can really lie inside a wide gap, and make the real one narrower still."], "values": {"formation_energy_eV_per_atom": -2.433, "energy_above_hull_meV_per_atom": 0, "band_gap_eV": 2.76, "gap_is_direct": true, "least_direct_gap_eV": 2.76, "density_g_per_cm3": 5.36, "volume_Å3_per_atom": 11.62, "magnetic_order_without_4f_moments": "none", "dimensions_of_bonding": 3, "is_polar": false, "nearest_neighbours_Å": {"O–H": 0.97, "Cr–O": 1.62, "Er–O": 2.23}, "neighbours": {"Er1 and Er2": "8 O at 2.23 to 2.65 Å [more O from 3.38 Å]", "Cr1 and Cr2": "4 O at 1.62 to 1.67 Å [CrO₄ tetrahedron, angles 107 to 113°]", "O1 and O9": "1 H at 0.97 Å and 3 Er at 2.29 to 2.40 Å", "O2, O4, O6, O7, O8 and O10": "1 Cr at 1.62 to 1.64 Å and 1 Er at 2.23 to 2.31 Å", "O3": "1 Cr at 1.67 Å and 2 Er at 2.32 and 2.58 Å", "O5": "1 Cr at 1.66 Å and 2 Er at 2.35 and 2.65 Å", "H1": "1 O at 0.97 Å, facing 1 O at 2.50 Å (O–H···O 145°), with 1 O to the side at 2.16 Å (O–H···O 109°)", "H2": "1 O at 0.97 Å, facing 1 O at 2.43 Å (O–H···O 110°)"}, "shortest_distances_of_other_pairs_Å": {"Er–Cr": 3.55, "Er–Er": 3.63}, "lowest_mixture_of_other_formulas": [{"formula": "Er2Cr3O12", "space_group": "Fddd", "share_of_atoms": 0.708, "formation_energy_eV_per_atom": -2.495, "structure_is_by_analogy": true}, {"formula": "Er(OH)3", "space_group": "P6_3/m", "share_of_atoms": 0.292, "formation_energy_eV_per_atom": -2.131, "structure_is_from": "the Materials Project"}], "energy_above_that_mixture_meV_per_atom": -44}, "structure": {"cell": {"a": 8.072, "b": 11.291, "c": 11.055, "beta": 132.43}, "sites": [["Er", "4e", 0.2161, 0.0574, 0.3479], ["Er", "4e", 0.2613, 0.5732, 0.1809], ["Cr", "4e", 0.1348, 0.1724, 0.0018], ["Cr", "4e", 0.4034, 0.6905, 0.5392], ["O", "4e", 0.0326, 0.5491, 0.9038], ["O", "4e", 0.0558, 0.587, 0.6542], ["O", "4e", 0.0981, 0.1872, 0.4396], ["O", "4e", 0.1288, 0.1695, 0.1461], ["O", "4e", 0.2138, 0.619, 0.3632], ["O", "4e", 0.295, 0.7458, 0.6098], ["O", "4e", 0.3801, 0.1252, 0.0827], ["O", "4e", 0.3994, 0.0989, 0.8224], ["O", "4e", 0.4806, 0.0058, 0.6257], ["O", "4e", 0.4949, 0.1991, 0.4876], ["H", "4e", 0.0398, 0.1211, 0.6583], ["H", "4e", 0.4567, 0.5782, 0.8105]], "relaxed_in": "r²SCAN", "before_relaxation": {"source": "a calculated one from the Materials Project", "space_group": "P2_1/c", "cell": {"a": 8.202, "b": 11.59, "c": 11.27, "beta": 133.14}, "sites": [["Er", "4e", 0.2137, 0.0619, 0.3485], ["Er", "4e", 0.2612, 0.5774, 0.1767], ["Cr", "4e", 0.1332, 0.1708, 0.0008], ["Cr", "4e", 0.4064, 0.6874, 0.5406], ["O", "4e", 0.03, 0.5427, 0.9017], ["O", "4e", 0.0565, 0.5847, 0.6566], ["O", "4e", 0.0932, 0.19, 0.4384], ["O", "4e", 0.1285, 0.166, 0.1449], ["O", "4e", 0.2128, 0.6186, 0.3612], ["O", "4e", 0.298, 0.7423, 0.6108], ["O", "4e", 0.3838, 0.1271, 0.0854], ["O", "4e", 0.3952, 0.0945, 0.8207], ["O", "4e", 0.4822, 0.0054, 0.6241], ["O", "4e", 0.49, 0.203, 0.4836], ["H", "4e", 0.0674, 0.1038, 0.6764], ["H", "4e", 0.4414, 0.5726, 0.8044]]}}, "notes_on_the_results": {"notes": ["DFT reaches this structure both by itself and after a learned potential has taken the relaxation's first steps. No distortion of lower symmetry was looked for, except any that an order of spins or orbitals brings, so the crystal may be unstable against one.", "Through its 8 O, each Er shares a face with 1 Er, edges with 2 Er, and corners with 1 Er and 5 Cr. Through its 4 O, each Cr shares corners with 5 Er.", "The formation energy is relative to hcp Er (taken without spin, though weak 5d moments would lower that metal by about 20 meV per atom in r²SCAN with 4f frozen), antiferromagnetic bcc Cr, O₂ molecules and H₂ molecules.", "The relaxed crystal is itself among the listed phases, one from the Materials Project, and the Materials Project or the COD lists a sample in its space group.", "No moments survive from a start with parallel spins.", "The band gap is direct, at Γ. The conduction bands are as low at a point near k = (0, 0.33, 0), to within 0.01 eV. Here k is in the reciprocal axes of the conventional cell."]}, "run_times": {"relaxation_and_ground_state": ["The learned potential PET-OMat, first guess at the structure, which DFT may not use (64 atoms): 17 s on 4 vCPUs (AMD EPYC).", "Our DFT code, r²SCAN single point, 3 runs (64 atoms): from 27 s (12 k-points, spin-polarised) to 35 s (60 k-points) on 16 vCPUs (Intel Xeon), summing to 96 s.", "Our DFT code, r²SCAN relaxation, 2 runs (64 atoms): 12 s (8 k-points, 6 steps) and 42 s (16 k-points, 8 steps) on 16 vCPUs.", "Our DFT code, r²SCAN single point with band energies, 2 runs (64 atoms, 16 k-points): 46 s (bands at 62 k-points) and 46 s (bands at 15 k-points) on 16 vCPUs (Intel Xeon).", "Together these used 66 vCPU-minutes."]}}